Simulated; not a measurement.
{"formula": "Sr4Bi2O", "space_group": "I4/mmm", "property": "band gap", "method": {"name": "HSE06, without phonons or spin–orbit coupling, but for the values that name the coupling", "program": "dft", "known_error": "In our tests on 56 compounds of Tl, Pb or Bi, HSE06 without spin–orbit coupling missed the measured gap by 0.5 eV on average, and was usually too wide."}, "notes": ["The change that spin–orbit coupling makes to the gap is from HSE06 made self-consistent with it.", "In our tests on 16 gaps under 4 eV, HSE06 with the coupling was 0.2 eV narrower than measured on average, and it can be 1 eV narrower in an ionic crystal.", "Coordinates of k are in the reciprocal axes of the conventional cell."], "structure": {"cell": {"a": 5, "c": 17.447}, "sites": [["Sr", "4c", 0, 0.5, 0], ["Sr", "4e", 0, 0, 0.1669], ["Bi", "4e", 0, 0, 0.361], ["O", "2a", 0, 0, 0]], "relaxed_in": "r²SCAN+rVV10", "starting_structure": "a calculated one from the Open Quantum Materials Database"}, "values": {"band_gap_eV": 1.42, "gap_type": "indirect", "valence_top_at": "Γ", "conduction_bottom_at": "zone-boundary point k = (0, 0, 1)", "least_direct_gap_eV": 1.6, "least_direct_gap_at": "zone-boundary point k = (0, 0, 1)", "band_gap_with_spin_orbit_eV": 0.86, "least_direct_gap_with_spin_orbit_eV": 1.05}, "ground_state": {"method": "r²SCAN+rVV10", "program": "dft", "energy_above_hull_meV_per_atom": 0, "band_gap_eV": 1.22, "band_gap_with_spin_orbit_eV": 0.71, "magnetic_order": "none"}, "run_times": {"this_property": ["HSE06 single point (7 atoms, 64 k-points): 25 s on 16 vCPUs (Intel Xeon).", "HSE06 single point with band energies (7 atoms, 25 k-points, bands at 1 k-point): 14 s on 16 vCPUs (AMD EPYC).", "HSE06+SOC single point with band energies (7 atoms, 25 k-points, bands at 1 k-point): 1.7 min on 16 vCPUs (Intel Xeon).", "Together these used 37 vCPU-minutes."]}}